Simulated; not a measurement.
{"defect": "a dangling bond on Si, backed by three Si (a model of the Pb1 centre)", "passivant": "F", "place": "0.7 Å into the Si from interface 2, Si(001) under SiO₂", "stack": "SiO₂ on Si(001)", "series": ["one dangling bond's passivants (at H136, a dangling bond on Si, backed by three Si (a model of the Pb1 centre)) in a stack of SiO₂ on Si(001), by the passivant", "F on the dangling bonds in a stack of SiO₂ on Si(001)"], "model": "The clean cell has 258 atoms and is 12.2 × 12.2 Å in the plane. It repeats 18 Å of Si and 12 Å of amorphous SiO₂, with no vacuum. In the plane the Si has r²SCAN's lattice constant (a = 5.444 Å). The film is one small, fully bonded network of about 2.3 g/cm³, which stands in for the glass. The channel's atoms with one, two and three bonds to O number 2, 6 and 2 at interface 1, and 4, 5 and 2 at interface 2. The cell is one of 48 networks that were annealed by switching bonds under a model of springs, with six H atoms on chosen sorts of site. The learned potential PET-MAD relaxed the lowest, and r²SCAN chose among eight for a low energy, a clean gap, a small field in the channel and a usual density. The cell was aged until 47 anneals and pushes with PET-MAD proposed nothing that r²SCAN put 0.01 eV lower. r²SCAN then relaxed its atoms and its period. A real interface has many local structures, and this is only one.", "method": "Plane-wave PAW DFT in our DFT code, with waves that fade out about a cutoff of 510 eV and end at 561, the one k-point (¼, ¼, ¼) and 0.01 eV of Gaussian smearing. The meta-GGA r²SCAN and the screened hybrid HSE06 each relaxed all the atoms, at a fixed lattice. The learned potential PET-MAD, which knows no charge, relaxed 12 starts of the bare defect and 40 with the passivant, and proposed their forms. Rough neutral single points, and then the relaxed states' orbitals, suggested which charges could be stable with the Fermi level between about -1.6 and 2.7 eV on HSE06's scale below. No charge past ±4 was tried, nor past ±2 in a cell that differs from the clean one only by an O atom or an added H. r²SCAN relaxed the likeliest forms, and any that were built by rule, with the charge +1, 0 or −1 when bare and 0 with the passivant. In each charge that the passivated one held, it also relaxed any new form among the lowest two that another learned potential found from those forms and 32 or more distortions. For the passivated defect that search had two rounds, whose starts and forms are counted together, repeats included. The second had more and other distortions, and handed up to twice as many forms to r²SCAN. HSE06 relaxed the lowest of them, and further starts. Each charge's lowest state was then solved again with a free spin and a search for lower electronic states. A charge counts only if it stays at the defect, and its periodic images are removed by this study's own solution of Komsa and Pasquarello's model for layered dielectrics. The single points are only of the charges that HSE06 holds. So small a cell can't show a shallow level. A layer's band edges are calculated apart, in the same functional on a k-mesh, and lined up by the potential at its inner atoms. They are the bulk material's, and lack a thin layer's confinement, though a monolayer's are those of the lone sheet. A crystal's have r²SCAN's shift from spin–orbit coupling, which nothing else has, and a glass's lie in the tails of its bands. No energy has vibrations or temperature.", "known_errors": "Against 10 measured activation energies of H₂'s reaction with dangling bonds and of the H's loss, with zero-point terms, HSE06 was 0.35 eV off on average (16% of their size). That missed our marks, but beat predicting no change between like cases. The others' mean misses were: HISS 0.36 eV (17%), r²SCAN 0.39 eV (18%). At the Si and Ge of a channel, its barriers counted from H₂ in the gas were on average 0.33 eV too low (21%), and its energies to free an H atom 0.48 eV too high (18%). Some of the measured barriers count from H₂ dissolved in the oxide, which could move that first error by 0.1 eV (6%) either way. Those are all in Si, SiGe, SiC or SiO₂, and no other material's, passivant's or step's energy was checked. r²SCAN's anharmonic X–H stretches were on average 2.6% from 12 measured ones, some of them on free surfaces. That failed our check, as it did no better between like cases than predicting no change. Against 10 measured levels of dangling bonds at Si and SiC under SiO₂, HSE06 was 0.58 eV off on average (28% of the gap). That failed our check, as it did no better between like cases than predicting no change. On Si its +1/0 levels were on average 0.31 eV too low (28%), and its 0/−1 levels 0.13 eV too high (12%). On SiC those of a C adatom over a second-layer C, which may not be the measured centre, were 2.01 eV too high (62%). Against 46 measured levels of main-group defects in bulk crystals, placed in the middle of such stacks' channels, HSE06 gave a value for 43, and was 0.13 eV off on average (7% of the gap). That missed our marks, but beat predicting no change between like cases. Against 24 measured levels of transition metals placed likewise, HSE06 was 0.18 eV off on average (13% of the gap). That passed our check. Against 9 measured levels in insulators, which are less surely assigned, HSE06 gave a value for 7, and was 0.54 eV off on average (8% of the insulator's calculated gap), mostly too low. That missed our marks, but beat predicting no change between like cases. Against 36 measured valence offsets at insulators, HSE06 was 0.73 eV off on average (36% of their size), mostly too low. That missed our marks, but beat predicting no change between like cases. HSE06's isotropic hyperfine couplings were a median of 22% from 9 measured ones. That missed our marks, but beat predicting no change between like cases. This stack's HSE06 barrier for holes from Si into amorphous SiO₂, as a mean over its interfaces, is 0.74 eV (17%) under the median of 4 laboratories' measurements. This stack's HSE06 barrier for electrons from the valence edge of Si into amorphous SiO₂, as a mean over its interfaces, is 0.49 eV (12%) under the median of 2 laboratories' measurements. A 4×4 k-mesh moved r²SCAN's formation energies of seven defects by up to 0.03 eV (about 1%) in a stack on Si that is 12 Å wide, and a Si vacancy's by 0.18 eV (about 5%) in one of 11 Å. The search for forms had one round unless the method says two, and it can miss a lower one, above all in a glass. After one round, a harder search put some charge over 0.1 eV lower in r²SCAN in 18 of 70 random defects, by 0.55 eV on average (19% of those formation energies) and up to 1.3. After two, a third round did so in 8 of 50 others, by 0.47 eV on average (23% of those formation energies) and up to 1.0. A state with fewer than two unpaired electrons had our DFT code's light search for lower electronic states, and its standard one lowered none of 180 such states. In 139 defects, VASP's r²SCAN levels on the same structures differed by 0.02 eV on average (0.8% of the first layer's HSE06 gap). In 73 cases drawn at random, a wider search from another seed found a passivated form over 0.1 eV lower in r²SCAN for 21, by up to 3.44 eV (74% of its binding energy). In 69 cases, VASP's r²SCAN binding energy on the same structures differed by 0.03 eV on average (0.5%).", "notes": ["The stack was built round an H atom at this site, so a larger passivant may have less room than one that was there as the insulator grew.", "In each charge the search preferred forms in which the passivant stays as a cap on that atom. One with other bonds can be lower.", "The lone interstitial: In HSE06's charge +1 it brings the new bonds Si79–F259 and Si81–F259. In HSE06's charge −1 it brings the new bond Si81–F259.", "Bare: At a level outside the gap of Si, one of the two charges would in time give its carrier to those bands. It stays at the defect here, since this thin cell's gap is wider or its own atoms hold it.", "With the passivant: No other charge was run, as no form had an orbital at the defect that could take one in that range. This cell can't show a shallow level."], "conventions": "Edges, levels and orbitals count from each functional's own valence edge of Si, where that layer comes nearest to the bare defect, though a lone interstitial inside that layer counts from the edge at its own place. A built-in field makes that edge vary with depth, which moves any energy that changes the charge. A binding energy is what it takes to remove the passivant, and a reaction energy is negative where passivation gives energy off. An energy at an edge or at mid-gap has the Fermi level there in Si, and each defect in its lowest held charge. Atoms keep their numbers in the clean stack, added ones follow those, and z runs across the layers. Each near atom is at its periodic image nearest the defect, so a bond may cross the cell's edge. An IAO charge is an atom's charge in our DFT code's intrinsic atomic orbitals.", "band_edges_eV": {"HSE06": {"Si": {"valence": 0.0, "conduction": 1.13}, "amorphous SiO₂": {"valence": -3.86, "conduction": 3.61}}, "HISS": {"Si": {"valence": 0.0, "conduction": 1.41}, "amorphous SiO₂": {"valence": -4.38, "conduction": 4.17}}, "TASK": {"Si": {"valence": 0.0, "conduction": 1.0}, "amorphous SiO₂": {"valence": -3.65, "conduction": 4.84}}, "r²SCAN": {"Si": {"valence": 0.0, "conduction": 0.76}, "amorphous SiO₂": {"valence": -3.27, "conduction": 3.1}}, "G₀W₀ from HSE06, in the bulk crystal, on HSE06's scale, with no like correction to the defect's levels": {"known_error": "G₀W₀'s edges aren't shown to be better than the hybrids'. It has no vertex terms or vibrations, its gap of Si is 1.41 eV, or 26% over the 1.12 measured at room temperature, and a start from r²SCAN made seven crystals' gaps 6 to 15% narrower.", "Si": {"valence": -0.55, "conduction": 0.86}}}, "binding_energy_eV": {"against a free F atom": {"with both in charge 0": {"HSE06": 5.63, "HISS": 5.73, "r²SCAN": 5.76}, "at the valence edge": {"HSE06": 5.63, "HISS": 5.73, "r²SCAN": 5.76}, "at mid-gap": {"HSE06": 5.63, "HISS": 5.73, "r²SCAN": 5.76}, "at the conduction edge": {"HSE06": 5.45, "HISS": 5.61, "r²SCAN": 5.7}}, "against interstitial F, as found at one place 7.0 Å into the Si": {"at the valence edge, where HSE06 gives that the charge +1": {"HSE06": 2.46, "r²SCAN": 2.62}, "at mid-gap, where HSE06 gives that the charge +1": {"HSE06": 3.02, "r²SCAN": 3.0}, "at the conduction edge, where HSE06 gives that the charge −1": {"HSE06": 2.84, "r²SCAN": 2.99}}}, "reaction_energy_at_mid-gap_eV": {"exchanging atoms with F₂ molecules": {"HSE06": -4.85, "HISS": -5.09, "r²SCAN": -4.91}, "from HF, giving off 1/2 H₂": {"HSE06": -1.94, "HISS": -2.05, "r²SCAN": -2.09}}, "effect on the gap of Si": {"bare, it has a deep level in the gap; with the passivant, it is neutral across the gap": ["HSE06", "HISS", "r²SCAN"]}, "lowest_held_charges_as_the_Fermi_level_rises_through_that_gap": {"bare": {"HSE06": ["0", "−1"], "HISS": ["0", "−1"], "TASK": ["0", "−1"], "r²SCAN": ["0", "−1"]}, "passivated": {"HSE06": ["0"], "HISS": ["0"], "r²SCAN": ["0"]}}, "charge_transition_levels_eV": {"bare": {"+1/0": {"HSE06": -0.14, "HISS": -0.06, "TASK": -0.48, "r²SCAN": -0.38}, "0/−1": {"HSE06": 0.95, "HISS": 1.29, "TASK": 0.72, "r²SCAN": 0.69}}, "passivated": "No deep level was found."}, "agreement_of_the_functionals": {"spread_of_the_binding_energy_at_mid-gap": "0.13 eV, or 2% of HSE06's binding energy", "all_give_the_reaction_with_the_elements_one_sign": true, "all_give_one_effect_on_the_gap": true}, "bare_at_mid-gap_in_HSE06": [{"charge": "0", "net_spin_moment_mu_B": 1, "atoms": [{"atom": "Si7", "bonds_angstrom": {"Si17": 2.331, "Si16": 2.35, "Si8": 2.392}, "bond_angles_degrees": [109.7, 110.3, 111.4], "iao_charge": -0.12, "iao_charge_in_the_clean_stack": -0.01}], "largest_move_of_a_host_atom_angstrom": {"within 5 Å": 0.09, "beyond": 0.02}, "hirshfeld_spins": {"Si7": 0.6}, "hyperfine_couplings_MHz": [{"atom": "Si7", "isotope": "Si-29", "isotropic": -285.4, "principal_values": [-432.0, -212.8, -211.3]}, {"atom": "Si28", "isotope": "Si-29", "isotropic": -31.6, "principal_values": [-41.2, -27.4, -26.1]}, {"atom": "Si27", "isotope": "Si-29", "isotropic": -30.4, "principal_values": [-37.9, -27.7, -25.6]}, {"atom": "Si8", "isotope": "Si-29", "isotropic": -6.8, "principal_values": [-12.5, -4.9, -3.1]}], "localised_orbitals": [{"eV": -0.35, "spin": "up", "filling": 1.0, "share_on_the_near_atoms": 0.53, "largest_shares": {"Si7": 0.28, "Si28": 0.04, "Si17": 0.04}}, {"eV": 1.27, "spin": "down", "filling": 0.0, "share_on_the_near_atoms": 0.68, "largest_shares": {"Si7": 0.39}}], "included_correction_for_periodic_images_eV": 0.0}], "passivated_in_HSE06": [{"charge": "0", "net_spin_moment_mu_B": 0, "atoms": [{"atom": "F259", "bonds_angstrom": {"Si7": 1.609}, "iao_charge": -0.54}, {"atom": "Si7", "bonds_angstrom": {"F259": 1.609, "Si17": 2.344, "Si16": 2.364, "Si8": 2.419}, "bond_angles_degrees": [107.4, 109.0, 109.2, 109.5, 110.2, 111.5], "iao_charge": 0.54, "iao_charge_in_the_clean_stack": -0.01}], "new_bonds_angstrom": {"Si7–F259": 1.61}, "largest_move_of_a_host_atom_angstrom": {"within 5 Å": 0.05, "beyond": 0.03}, "included_correction_for_periodic_images_eV": 0.0, "near_atoms_angstrom": {"F259": [-0.45, -0.11, -0.66], "Si7": [0.45, 0.11, 0.66], "Si17": [-0.56, 1.8, 1.93], "Si16": [0.53, -1.89, 1.93], "Si8": [2.7, 0.79, 0.09], "O191": [1.11, 0.17, -3.07], "O209": [1.8, -2.11, -1.81], "O205": [0.93, 2.62, -2.09], "O235": [2.95, 1.12, -1.48], "Si160": [1.92, 1.5, -2.67], "O204": [-3.37, -1.22, -1.01], "O215": [-1.56, -1.64, -2.98], "O135": [3.77, -0.35, 0.47], "Si170": [1.7, -1.33, -3.23], "O134": [3.19, 2.03, 0.98], "Si143": [-3.05, -1.12, -2.59], "Si27": [2.38, -1.37, 3.31], "Si28": [1.15, 2.4, 3.42], "O240": [-3.06, 0.4, -3.12]}}], "run_times": ["r²SCAN relaxation in our DFT code, 19 runs (257 to 259 atoms): 66 to 398 s each on 16 vCPUs (AMD EPYC, Intel Xeon, Intel Xeon 6975P-C).", "search of the defect's forms with the learned potential PET-MAD, 5 runs (257 to 259 atoms): 237 to 428 s each on 16 vCPUs (AMD EPYC, Intel Xeon).", "r²SCAN single point with a search for lower states in our DFT code, 4 runs (257 to 258 atoms): 102 to 223 s each on 16 vCPUs (AMD EPYC).", "r²SCAN rough single points on the proposed forms in our DFT code, 8 runs (257 to 259 atoms): 18 to 389 s each on 16 vCPUs (AMD EPYC, Intel Xeon).", "HSE06 relaxation in our DFT code, 7 runs (258 to 259 atoms): 15 to 30 s each on one H100.", "HSE06 single point with a search for lower states in our DFT code, 3 runs (257 to 258 atoms): 33 to 40 s each on one H200.", "HSE06 relaxation in our DFT code, 3 runs (257 atoms): 246 to 451 s each on 16 vCPUs (AMD EPYC).", "HSE06 single point with a search for lower states in our DFT code, 5 runs (257 to 259 atoms): 34 to 39 s each on one H100.", "HISS single point with a search for lower states in our DFT code, 3 runs (257 to 258 atoms): 57 to 60 s each on one H200.", "HISS single point with a search for lower states in our DFT code, 2 runs (257 to 258 atoms): 52 to 69 s each on one H100.", "TASK single point with a search for lower states in our DFT code, 4 runs (257 to 258 atoms): 103 to 197 s each on 16 vCPUs (AMD EPYC).", "relaxations with a learned potential, and not DFT, 6 runs (258 to 259 atoms): 5 to 8 s each on one shared H100.", "r²SCAN single point with a search for lower states in our DFT code, 3 runs (258 to 259 atoms): 11 to 12 s each on one H100.", "r²SCAN relaxation in our DFT code, 8 runs (258 to 259 atoms): 11 to 20 s each on one H100."]}